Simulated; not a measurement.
{"formula": "K3TlNp2O9", "space_group": "P-3m1", "property": "magnetic ground state among collinear orders", "method": {"name": "r²SCAN", "program": "dft", "known_error": "On compounds of Ce, Yb and the actinides in our tests, it told rightly whether a magnet has a net moment or is an antiferromagnet in 29 of 41, and gave moments to 30 of 43 that have no magnetic order."}, "notes": ["The moments are spins alone, and a site's is that within a sphere whose radius is about 0.4 of its atom's shortest bond.", "A label such as O2 counts that element's sites, in the structure's order.", "The values with spin–orbit coupling rest on a further run, with no atom moved and the spins started along c. All the others leave it out. A small change in an actinide's spin doesn't show that the coupling matters little.", "A partly filled 5f shell has several states in r²SCAN, and a calculation can end in one that is up to 0.1 eV per atom above the lowest, with another gap and another ranking of the magnetic orders.", "The moments on neptunium are the spins alone, without the orbital moment, which opposes the spin and is usually as large or larger. The real moments on neptunium, and their order, may be quite different, or they may vanish.", "r²SCAN puts the filled 5f levels of neptunium too high and the empty ones too low, so the real gap may be much wider than r²SCAN's, as it was by 1.5 to 2 eV in our tests of three dioxides.", "With spin–orbit coupling a gap in r²SCAN is usually too narrow, so it needn't be nearer the real one than the gap without."], "caution": "Some of these results are doubtful; see the notes after them.", "values": {"magnetic_order": "antiferromagnetic", "kind_of_order_is_decided_in_this_method": true, "net_moment_μB_per_formula_unit": 0.0, "site_moments_μB": {"Np": [1.02, -1.02], "O2": [0.04, -0.04]}, "with_spin_orbit": {"sizes_of_spin_moments_μB": {"Np": 0.95}}, "without_it_on_the_same_k_points": {"sizes_of_spin_moments_μB": {"Np": 1.02}}, "list_of_orders": [{"order": "the ground state's order (spins opposed in all of the Np–Np pairs at 4.25 Å and 1/3 at 6.00 Å)", "energy_meV_per_magnetic_atom": -18.3}, {"order": "spins opposed in all of the Np–Np pairs at 4.25 Å and none at 6.00 Å", "energy_meV_per_magnetic_atom": -16.1}, {"order": "spins opposed in 2/3 of the Np–Np pairs at 4.25 Å and 2/3 at 6.00 Å", "energy_meV_per_magnetic_atom": -14.3}, {"order": "spins opposed in 2/3 of the Np–Np pairs at 4.25 Å and 5/9 at 6.00 Å", "energy_meV_per_magnetic_atom": -13.1}, {"order": "parallel spins", "energy_meV_per_magnetic_atom": 0}]}, "structure": {"cell": {"a": 6.001, "c": 7.379}, "sites": [["K", "1a", 0, 0, 0], ["K", "2d", "1/3", "2/3", 0.3422], ["Tl", "1b", 0, 0, 0.5], ["Np", "2d", "1/3", "2/3", 0.8329], ["O", "3e", 0.5, 0, 0], ["O", "6i", 0.1748, 0.8252, 0.6789]], "relaxed_in": "r²SCAN", "starting_structure": "a calculated one from the Alexandria database"}, "ground_state": {"method": "r²SCAN", "program": "dft", "energy_above_hull_meV_per_atom": 24}, "notes_on_the_results": {"notes": ["By their coarse meshes of k-points, the list's energies can be several meV off.", "Spins are opposed in all of the Np–Np pairs at 4.25 Å and in 1/3 at 6.00 Å. The spins form alternating (001) layers, 2.5 to 4.9 Å apart. The pairs that O bridges at over 140° are Np–O–Np at 4.25 Å (180°), all opposed.", "This is the lowest state found from nine collinear starts. The list's distances and energies, per Np, are from rougher runs with fewer k-points, on the structure relaxed from parallel spins. With the full k-points, and relaxed only where that promised a gain, this state lies 18.3 meV per Np below parallel spins. Relaxing this order promised next to no gain, so its structure is the one to which the parallel start relaxed. The list leaves out further states, from −9.0 up."]}}